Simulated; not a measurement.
{"formula": "Ag3P2O7", "space_group": "Imma", "property": "relaxed structure and formation energy", "method": {"name": "r²SCAN", "program": "dft", "known_error": "On oxides and halides in our tests, it missed measured formation enthalpies by 0.07 eV per atom and volumes by 1% on average. Its competing phases and elements may have used any of our builds. Put on one zero, their energies agreed within 0.13 meV per atom in nine of ten, but about one magnetic run in fifty ended in another state."}, "notes": ["The hull is built from a list of measured and predicted phases of these elements, in the same method. Most of those were relaxed by a learned potential and then loosely by DFT, which in a few left the potential's cell as it was.", "In our tests the cohesive energies of 22 transition metals missed by 0.4 eV per atom on average, and a compound carries its elements' errors in proportion.", "A label such as Ag1 counts that element's sites, in the structure's order.", "The formation energy is relative to fcc Ag, black P (measured enthalpies usually start from red P or else from white P, which lies higher) and O₂ molecules.", "r²SCAN can choose the wrong magnetic order, or give one to a crystal that really has none."], "caution": "Some of these results are doubtful; see the notes after them.", "structure": {"cell": {"a": 8.686, "b": 14.099, "c": 5.568}, "sites": [["Ag", "4c", 0.25, 0.25, 0.25], ["Ag", "8f", 0.2075, 0, 0], ["P", "8h", 0, 0.1461, 0.6132], ["O", "4e", 0, 0.25, 0.7358], ["O", "8h", 0, 0.0754, 0.8156], ["O", "16j", 0.1473, 0.139, 0.4618]], "relaxed_in": "r²SCAN", "before_relaxation": {"source": "a calculated one from the Open Quantum Materials Database", "space_group": "C2/c", "cell": {"a": 16.252, "b": 5.609, "c": 8.527, "beta": 119.74}, "sites": [["Ag", "4a", 0, 0, 0], ["Ag", "8f", 0.2398, 0.1819, 0.2838], ["P", "8f", 0.1045, 0.3722, 0.8513], ["O", "4e", 0, 0.506, 0.25], ["O", "8f", 0.1108, 0.2212, 0.0084], ["O", "8f", 0.114, 0.223, 0.7096], ["O", "8f", 0.1747, 0.4225, 0.4223]]}}, "values": {"formation_energy_eV_per_atom": -1.503, "energy_above_hull_meV_per_atom": 0, "cohesive_energy_eV_per_atom": 4.44, "band_gap_eV": 0.21, "gap_is_direct": true, "least_direct_gap_eV": 0.21, "density_g_per_cm3": 4.85, "volume_Å3_per_atom": 14.2, "magnetic_order": "antiferromagnetic", "kind_of_order_is_decided_in_this_method": true, "net_moment_μB_per_formula_unit": 0.0, "dimensions_of_bonding": 3, "is_polar": false, "nearest_neighbours_Å": {"P–O": 1.5, "Ag–O": 2.15}, "neighbours": {"Ag1": "4 O at 2.15 Å [AgO₄ square, angles 87 to 93°]", "Ag2": "4 O (2 at 2.33 and 2 at 2.34 Å) and 2 Ag at 2.88 Å [AgO₄, with angles of 79, 94, 115 and 139°]", "P": "4 O (1 at 1.50, 2 at 1.54 and 1 at 1.62 Å)", "O1": "2 P at 1.62 Å (130° apart)", "O2": "1 P at 1.50 Å and 2 Ag at 2.33 Å", "O3": "1 P at 1.54 Å and 2 Ag at 2.15 and 2.34 Å"}, "lowest_mixture_of_other_formulas": [{"formula": "Ag2PO4", "space_group": "Fddd", "share_of_atoms": 0.583, "formation_energy_eV_per_atom": -1.335, "structure_is_by_analogy": true}, {"formula": "AgPO3", "space_group": "P2_1/c", "share_of_atoms": 0.417, "formation_energy_eV_per_atom": -1.708, "structure_is_from": "the Materials Project"}], "energy_above_that_mixture_meV_per_atom": -12}, "notes_on_the_results": {"notes": ["DFT reaches this structure both by itself and after a learned potential has taken the relaxation's first steps. No distortion of lower symmetry was looked for, except any that an order of spins or orbitals brings, so the crystal may be unstable against one.", "The crystal's relaxation began in space group C2/c with 24 atoms in the primitive cell, and ended within 0.03 Å of the higher symmetry of space group Imma.", "Through its 4 O, Ag1 shares corners with 4 Ag (Ag–O–Ag 116°) and 4 P. Through its 4 O, Ag2 shares an edge with 1 Ag, and corners with 2 Ag (Ag–O–Ag 116°) and 4 P. Through its 4 O, P shares corners with 6 Ag and 1 P (P–O–P 130°).", "Another structure of this formula, one from OQMD in space group C2/c, is level with the crystal, and has nearly the same volume.", "The band gap is direct, at the zone-boundary point k = (0.5, 0, 0.5). Here k is in the reciprocal axes of the conventional cell.", "Without a U, the gap in r²SCAN of a compound with moments on an open d shell can be several times too narrow."]}, "run_times": {"relaxation_and_ground_state": ["The learned potential PET-MAD, first guess at the structure, which DFT may not use (24 atoms): 11 s on 4 vCPUs (AMD EPYC).", "r²SCAN single point, 13 runs: from 7 s (24 atoms, 36 k-points, spin-polarised) to 47 s (48 atoms, 40 k-points, spin-polarised, light settings) on 16 vCPUs (AMD EPYC), summing to 4.8 min.", "r²SCAN relaxation, 5 runs (24 atoms): from 17 s (120 k-points, 8 steps) to 60 s (135 k-points, spin-polarised, 7 steps) on 16 vCPUs (AMD EPYC), summing to 2.6 min.", "r²SCAN relaxation, 2 runs (24 atoms, spin-polarised): 4 s (270 k-points, 2 steps) and 7 s (120 k-points, 9 steps) on one H100 GPU.", "r²SCAN single point with band energies, 2 runs (24 atoms, 120 k-points, spin-polarised): 4 s (bands at 76 k-points) and 4 s (bands at 196 k-points) on one H100 GPU.", "r²SCAN single point with band energies (24 atoms, 120 k-points, bands at 30 k-points, spin-polarised): 66 s on 4 vCPUs (AMD EPYC 9R45).", "Together these used 2.0 vCPU-hours and 20 s of an H100."]}}